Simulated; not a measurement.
{"material": "amorphous SiO₂/largely crystalline HfO₂ with an oxide layer of 75% Ga and 25% Nd", "family": "dipole layers between amorphous silica and largely crystalline hafnia", "design": {"dopant": "Ga", "codopant": "Nd", "share": 25}, "added_cations_1e14_per_cm2": {"Ga": 5.44, "Nd": 1.81}, "method": "Learned potentials made this structure. NEP89 quenched the two films, and PET-MAD relaxed them, and then, with every mass set to 25 u, melted the middle of the stack at 5000 K, held it at 3200 K for 4.5 ps, cooled it to 1400 K in 9 ps and then to 100 K, and relaxed it. r²SCAN in our DFT code at 500 eV (PAW, Γ point, dipole correction) then relaxed it for up to 12 steps, towards 0.12 eV/Å. Atoms tagged 0 stayed where the potentials put them, and those tagged 2 moved as one body. The undoped stacks' and crystalline oxides' values were calculated beforehand in our DFT code, with the same PAW files. A threshold shift is the vacuum step of a blank, which is the same stack with a layer of HfO₂, less this stack's. The learned potential is poor for open 4f shells, so it melted La in place of Nd, and only the DFT relaxation tells the two apart. There Nd is trivalent, with its 4f electrons held in the core, so their levels are left out of the gap.", "check_against_measurements": "This method missed its check: for six elements, differences between mean shifts were 0.32 V off, where 0.25 was allowed and predicting no change gives 0.44. That supports a large change's direction, and not its size. The other quantities are unchecked. No measured shift was compared for Ga. No measured shift was compared for Nd.", "limits": "There is no silicon channel, gate metal or fixed charge, and the layer was put at the interface by hand. The potentials have no explicit long-range electrostatics. PET-MAD's energies favour large dipoles more than r²SCAN's do, so it probably exaggerates differences between layers. The slab's free faces can set its gap. The melt's height is fixed by an assumed volume for each oxide, which the added thickness mostly repeats.", "note": "This is one small glass. Its step scatters from glass to glass by 0.6 to 1.2 V, depending on the layer, so only the mean of many is a prediction. A state's shares are as our DFT code divides it among the atoms, and another division would give other shares.", "caution": "Some of these results are doubtful; see the notes after them.", "zero_of_the_shifts": "The blank only adds HfO₂ to HfO₂, which should shift nothing, yet its vacuum step lies 0.26 ± 0.05 V from that of the stack with no layer, for an unknown cause. So the zero of these shifts is unsure by about that much, and those from the blank were mostly more negative than the measured ones. This layer's mean shift is negative from the blank and positive from the stack with no layer, so the calculation doesn't show which way it moves a threshold.", "threshold_shift_of_all_cells_V": {"mean": -0.177, "standard_error": 0.075, "cells": 128, "mean_from_the_stack_with_no_layer": 0.088}, "r2SCAN": {"vacuum_step_hafnia_less_silica_eV": -0.934, "slab_gap_eV": 3.79, "highest_filled_state_shares": {"O": 0.95, "Si": 0.0, "Hf": 0.05, "Ga": 0.0, "Nd": 0.0}, "lowest_empty_state_shares": {"O": 0.47, "Si": 0.01, "Hf": 0.5, "Ga": 0.02, "Nd": 0.0}, "threshold_shift_V": -0.092, "largest_force_left_eV_per_angstrom": 0.325, "dopants": {"Ga": {"effective_coordination_number": 4.22, "oxygen_bond_angstrom": 1.871, "share_of_its_oxygens_on_Si": 0.39, "share_of_its_oxygens_on_Hf": 0.65}, "Nd": {"effective_coordination_number": 5.29, "oxygen_bond_angstrom": 2.349, "share_of_its_oxygens_on_Si": 0.3, "share_of_its_oxygens_on_Hf": 0.5}}, "Si_O_Si_bridges": 41, "oxygens_on_one_Si": 14, "O_O_bonds": 0}, "structure_from_the_learned_potentials": {"cell_angstrom": [10.5, 10.5, 29.0], "elements": "O Si O Si O O O O O O Si O Si O O O O Si O Si O O O Si O O Si O O O O Si Si Si O O Si O Si O O O O O O O Si Si Si O Si O Si Si O Si O O O O Si O Si Si O O O O O O Si O O Hf O O O O O O O Hf O O Hf O O Hf Hf Hf Hf O O O O O Hf O O O O O Hf O Hf Hf Hf O Hf O Hf Hf O O O Hf O Hf Hf O O O O Hf O O O O O O Hf O O Hf O O Hf O O Hf Hf O O O Ga O O O Ga Ga O Ga O O Ga O O O O Ga O Nd Nd O", "tags": "10001100010110110101101110011001111100011100111000100111100001000000010011211212221112221112221121211221212112211211211221221222211222112112221111111111111111111111", "positions_angstrom": [[0.94, 3.023, 10.699], [8.499, 0.38, 6.702], [6.005, 5.307, 8.294], [9.253, 5.872, 7.237], [8.762, 10.417, 12.072], [6.94, 3.582, 10.151], [2.183, 1.842, 8.482], [8.112, 10.235, 8.145], [0.698, 2.908, 6.562], [6.183, 9.015, 9.668], [9.8, 2.844, 7.409], [0.46, 6.516, 10.338], [0.974, 1.776, 9.605], [5.594, 0.103, 7.675], [1.69, 1.277, 15.454], [8.912, 2.458, 11.205], [1.512, 9.627, 8.151], [5.659, 8.433, 11.096], [10.091, 1.973, 8.746], [9.411, 6.886, 10.115], [4.47, 4.403, 10.062], [7.318, 10.379, 5.69], [6.873, 1.02, 9.961], [4.297, 5.448, 11.311], [7.007, 8.251, 12.063], [7.854, 5.862, 6.404], [1.434, 7.113, 6.387], [0.199, 1.264, 17.396], [2.589, 8.179, 10.14], [1.994, 0.681, 6.122], [9.397, 4.352, 7.775], [8.512, 8.853, 11.939], [1.77, 0.838, 17.001], [10.282, 3.063, 11.829], [9.302, 8.062, 13.147], [4.815, 9.571, 11.891], [5.011, 2.874, 6.487], [5.503, 6.865, 6.186], [4.252, 7.87, 6.194], [5.072, 6.91, 11.081], [0.618, 9.928, 13.628], [0.942, 0.467, 10.554], [9.069, 6.907, 8.5], [4.816, 9.271, 5.478], [9.151, 8.427, 10.52], [1.377, 7.755, 12.467], [8.716, 5.202, 12.724], [2.5, 8.381, 8.543], [2.096, 2.129, 6.878], [8.59, 2.023, 6.679], [0.359, 8.339, 13.569], [5.71, 4.23, 5.906], [5.738, 3.947, 9.17], [1.791, 7.073, 11.061], [8.579, 6.037, 11.292], [7.33, 2.224, 10.937], [2.729, 5.822, 11.36], [1.685, 7.072, 8.007], [0.053, 6.23, 6.269], [9.991, 10.393, 6.396], [1.025, 9.971, 6.621], [7.511, 4.194, 12.937], [6.66, 10.376, 8.857], [6.28, 5.552, 6.693], [3.852, 8.416, 7.661], [5.303, 1.534, 5.605], [3.381, 3.003, 6.453], [5.571, 2.79, 8.031], [1.128, 8.597, 5.792], [10.174, 4.494, 12.536], [5.718, 0.02, 6.052], [2.946, 6.941, 5.702], [8.747, 0.539, 15.52], [6.736, 0.681, 15.722], [6.624, 9.538, 21.702], [4.238, 3.644, 15.496], [2.887, 1.757, 17.821], [6.621, 4.291, 21.703], [9.754, 3.457, 15.88], [8.374, 3.965, 23.514], [8.374, 9.216, 23.515], [4.872, 5.405, 21.997], [4.93, 5.705, 19.943], [3.74, 7.947, 18.481], [10.008, 1.167, 19.353], [10.122, 9.539, 21.698], [1.38, 1.522, 23.462], [8.372, 0.154, 21.988], [9.626, 3.922, 17.813], [2.345, 2.397, 19.693], [5.686, 3.37, 13.815], [10.126, 1.564, 21.507], [4.874, 1.522, 23.461], [3.12, 4.292, 21.704], [4.29, 7.013, 14.695], [7.21, 10.22, 17.708], [4.874, 0.152, 21.989], [5.664, 1.53, 17.326], [1.371, 3.962, 23.522], [7.862, 4.776, 17.252], [1.419, 5.899, 19.755], [6.623, 6.815, 21.512], [3.122, 8.068, 23.093], [8.595, 5.447, 19.69], [3.122, 2.816, 23.089], [4.554, 3.17, 17.435], [10.123, 2.818, 23.09], [1.375, 0.577, 19.873], [10.145, 6.727, 19.394], [1.368, 9.216, 23.516], [1.373, 5.403, 21.996], [10.256, 1.641, 15.134], [2.015, 9.823, 17.309], [3.125, 1.569, 21.501], [5.068, 1.412, 14.336], [3.264, 6.028, 18.83], [4.869, 3.963, 23.517], [6.588, 5.409, 18.879], [5.32, 9.092, 18.329], [10.126, 4.288, 21.702], [8.366, 1.526, 23.459], [0.526, 3.1, 19.283], [1.379, 6.775, 23.465], [1.372, 0.155, 21.988], [8.334, 0.274, 19.934], [3.127, 6.818, 21.509], [3.121, 9.543, 21.707], [10.122, 6.814, 21.512], [8.375, 6.774, 23.467], [5.174, 9.215, 16.37], [6.72, 1.42, 19.18], [6.621, 1.565, 21.503], [4.874, 9.212, 23.515], [6.624, 8.066, 23.094], [6.707, 9.921, 14.13], [5.132, 5.257, 17.457], [10.123, 8.071, 23.091], [6.716, 7.591, 18.524], [5.165, 0.145, 19.702], [6.621, 2.817, 23.087], [8.375, 5.404, 21.994], [4.873, 6.772, 23.471], [8.322, 7.83, 16.173], [2.79, 5.988, 16.857], [8.165, 8.64, 17.809], [4.69, 4.63, 12.624], [8.541, 2.44, 18.615], [6.366, 1.945, 12.232], [0.06, 0.325, 12.113], [5.601, 0.331, 12.954], [6.206, 5.21, 14.924], [9.724, 6.724, 15.829], [0.604, 7.606, 14.997], [6.022, 3.351, 19.025], [4.357, 5.495, 15.704], [3.292, 3.919, 18.872], [10.265, 5.915, 17.441], [8.836, 5.751, 14.383], [9.704, 8.5, 18.75], [7.811, 4.376, 15.428], [7.134, 2.672, 15.202], [6.466, 7.668, 14.598], [2.838, 8.205, 16.056], [0.08, 1.99, 13.056]]}, "structure_after_r2SCAN": {"cell_angstrom": [10.5, 10.5, 29.0], "elements": "O Si O Si O O O O O O Si O Si O O O O Si O Si O O O Si O O Si O O O O Si Si Si O O Si O Si O O O O O O O Si Si Si O Si O Si Si O Si O O O O Si O Si Si O O O O O O Si O O Hf O O O O O O O Hf O O Hf O O Hf Hf Hf Hf O O O O O Hf O O O O O Hf O Hf Hf Hf O Hf O Hf Hf O O O Hf O Hf Hf O O O O Hf O O O O O O Hf O O Hf O O Hf O O Hf Hf O O O Ga O O O Ga Ga O Ga O O Ga O O O O Ga O Nd Nd O", "tags": "10001100010110110101101110011001111100011100111000100111100001000000010011211212221112221112221121211221212112211211211221221222211222112112221111111111111111111111", "positions_angstrom": [[1.01, 3.115, 10.601], [8.499, 0.38, 6.702], [6.005, 5.307, 8.294], [9.253, 5.872, 7.237], [8.851, 10.565, 11.887], [6.994, 3.628, 10.092], [2.183, 1.842, 8.482], [8.112, 10.235, 8.145], [0.698, 2.908, 6.562], [6.195, 9.043, 9.677], [9.8, 2.844, 7.409], [0.497, 6.564, 10.337], [0.991, 1.814, 9.588], [5.594, 0.103, 7.675], [2.133, 1.467, 15.182], [8.995, 2.622, 11.161], [1.512, 9.627, 8.151], [5.717, 8.506, 11.134], [10.091, 1.973, 8.746], [9.442, 6.923, 10.113], [4.482, 4.444, 10.058], [7.318, 10.379, 5.69], [6.918, 1.051, 9.941], [4.357, 5.536, 11.277], [7.102, 8.343, 12.053], [7.854, 5.862, 6.404], [1.434, 7.113, 6.387], [0.755, 1.144, 17.162], [2.634, 8.204, 10.13], [1.994, 0.681, 6.122], [9.397, 4.352, 7.775], [8.592, 8.998, 11.883], [2.399, 1.115, 16.726], [10.393, 3.201, 11.764], [9.408, 8.306, 13.133], [4.92, 9.673, 11.932], [5.011, 2.874, 6.487], [5.503, 6.865, 6.186], [4.252, 7.87, 6.194], [5.123, 6.994, 11.055], [0.753, 10.133, 13.586], [1.02, 0.531, 10.548], [9.069, 6.907, 8.5], [4.816, 9.271, 5.478], [9.193, 8.468, 10.484], [1.422, 7.878, 12.428], [8.946, 5.314, 12.756], [2.5, 8.381, 8.543], [2.096, 2.129, 6.878], [8.59, 2.023, 6.679], [0.475, 8.553, 13.536], [5.71, 4.23, 5.906], [5.738, 3.947, 9.17], [1.826, 7.122, 11.063], [8.626, 6.087, 11.324], [7.434, 2.279, 10.868], [2.786, 5.892, 11.398], [1.685, 7.072, 8.007], [0.053, 6.23, 6.269], [9.991, 10.393, 6.396], [1.025, 9.971, 6.621], [7.898, 4.161, 13.195], [6.66, 10.376, 8.857], [6.28, 5.552, 6.693], [3.852, 8.416, 7.661], [5.303, 1.534, 5.605], [3.381, 3.003, 6.453], [5.571, 2.79, 8.031], [1.128, 8.597, 5.792], [10.392, 4.652, 12.44], [5.718, 0.02, 6.052], [2.946, 6.941, 5.702], [8.953, 0.944, 15.372], [6.954, 0.873, 15.626], [7.106, 9.916, 21.485], [4.431, 3.971, 15.32], [3.208, 2.283, 17.534], [7.104, 4.669, 21.487], [10.134, 3.634, 15.779], [8.856, 4.343, 23.298], [8.856, 9.594, 23.298], [5.354, 5.783, 21.78], [5.393, 6.031, 19.734], [4.108, 8.206, 18.182], [10.491, 1.452, 19.08], [10.605, 9.917, 21.482], [1.862, 1.901, 23.245], [8.854, 0.532, 21.772], [9.984, 4.285, 17.641], [2.787, 2.786, 19.455], [5.852, 3.556, 13.782], [10.608, 1.942, 21.291], [5.356, 1.901, 23.244], [3.602, 4.67, 21.487], [4.534, 7.396, 14.578], [7.565, 10.582, 17.6], [5.356, 0.531, 21.773], [5.778, 1.565, 17.313], [1.853, 4.341, 23.305], [8.31, 5.289, 16.975], [1.869, 6.204, 19.558], [7.105, 7.193, 21.295], [3.604, 8.447, 22.877], [9.03, 5.806, 19.456], [3.604, 3.194, 22.872], [5.085, 3.435, 17.185], [10.605, 3.196, 22.873], [1.873, 0.94, 19.648], [10.59, 7.077, 19.199], [1.851, 9.594, 23.299], [1.855, 5.781, 21.78], [10.621, 1.819, 15.092], [3.195, 10.291, 17.08], [3.608, 1.947, 21.285], [5.31, 1.601, 14.324], [3.708, 6.302, 18.631], [5.351, 4.341, 23.301], [6.989, 5.881, 18.609], [5.44, 9.656, 18.02], [10.608, 4.666, 21.486], [8.848, 1.904, 23.242], [0.952, 3.396, 18.931], [1.861, 7.153, 23.249], [1.854, 0.533, 21.772], [8.814, 0.623, 19.728], [3.61, 7.197, 21.293], [3.604, 9.921, 21.49], [10.605, 7.193, 21.295], [8.857, 7.153, 23.25], [5.73, 9.535, 16.05], [7.161, 1.737, 19.014], [7.103, 1.943, 21.286], [5.356, 9.59, 23.298], [7.106, 8.445, 22.877], [7.059, 10.203, 13.921], [5.54, 5.636, 17.218], [10.605, 8.449, 22.874], [6.922, 8.041, 18.339], [5.562, 0.503, 19.607], [7.103, 3.196, 22.87], [8.857, 5.783, 21.778], [5.355, 7.15, 23.254], [8.593, 8.161, 16.077], [3.109, 6.232, 16.684], [8.436, 8.974, 17.736], [4.857, 4.745, 12.564], [9.004, 2.693, 18.319], [6.476, 2.109, 12.177], [0.12, 0.487, 12.092], [5.754, 0.492, 12.903], [6.431, 5.554, 14.69], [9.917, 6.965, 15.781], [0.814, 7.894, 14.976], [6.586, 3.683, 18.664], [4.638, 5.81, 15.505], [3.893, 4.217, 18.701], [10.722, 6.25, 17.289], [9.114, 6.003, 14.301], [10.07, 8.819, 18.541], [7.983, 4.64, 15.267], [7.018, 3.066, 15.563], [6.762, 8.005, 14.586], [3.034, 8.361, 15.906], [0.21, 2.153, 12.991]]}, "notes_on_the_results": {"known_limit": "Where our DFT code holds a lanthanide's 4f shell in the core, it uses pslibrary's PAW files with an added f projector. That projector was set by agreement with VASP, so a repeat in VASP isn't wholly independent. "}, "run_times": ["melt and quench of 2 cells with the learned potential PET-MAD, 64 runs (164 atoms): 2,640 to 5,559 s each on 4 vCPUs (AMD EPYC, Intel Xeon).", "r²SCAN relaxation in our DFT code, 128 runs (164 atoms): 117 to 1,167 s each on 16 vCPUs (AMD EPYC, Intel Xeon).", "HSE06 single point in our DFT code, 4 runs (164 atoms): 481 to 775 s each on 16 vCPUs (AMD EPYC, Intel Xeon)."]}